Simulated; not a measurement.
{"formula": "ZnZrN2", "space_group": "P3m1", "property": "infrared spectrum", "method": {"name": "r²SCAN, from the harmonic vibrations at Γ and the Born charges", "program": "dft", "known_error": "In our tests of r²SCAN on 200 measured infrared and Raman lines of 41 crystals, half of the frequencies were within 1.6% and nine in ten within 7%, soft ones worst, but no intensity was compared with a measurement."}, "notes": ["By symmetry, the optical modes are 3A1 + 3E, seen in both Raman and infrared spectra.", "The lines are at their harmonic, transverse frequencies. Stability away from Γ wasn't calculated. Intensities are areas, averaged over directions and for a mole of the formula as it's written. A relative one has the largest as 100. Brackets give the direction of the field that is absorbed. Only the main shares of the kinetic energy are given. A line with no motion named may still stretch bonds.", "The remaining notes are on the crystal's structure and ground state.", "The gap in r²SCAN is typically 20 to 30% too narrow, by our tests."], "structure": {"cell": {"a": 3.279, "c": 5.275}, "sites": [["Zn", "1a", 0, 0, 0], ["Zr", "1b", "1/3", "2/3", 0.448], ["N", "1a", 0, 0, 0.6332], ["N", "1c", "2/3", "1/3", 0.1899]], "relaxed_in": "r²SCAN", "starting_structure": "a calculated one from the Materials Project"}, "values": {"infrared_active_lines": 6, "strongest_line_cm-1": 271, "its_intensity_km_per_mol": 5065, "total_intensity_km_per_mol": 6916, "highest_polar_longitudinal_frequency_cm-1": 735, "lines": [{"frequency_cm-1": 100, "symmetry": "E (⊥ c)", "relative_intensity": 1, "raman_active": true, "kinetic_energy": "Zn 59%, Zr 39%"}, {"frequency_cm-1": 271, "symmetry": "E (⊥ c)", "relative_intensity": 100, "raman_active": true, "kinetic_energy": "N 86%", "motion": "stretches Zn–N"}, {"frequency_cm-1": 300, "symmetry": "A1 (∥ c)", "relative_intensity": 0, "raman_active": true, "kinetic_energy": "Zn 62%, Zr 37%"}, {"frequency_cm-1": 432, "symmetry": "A1 (∥ c)", "relative_intensity": 23, "raman_active": true, "kinetic_energy": "N 85%", "motion": "stretches Zn–N"}, {"frequency_cm-1": 478, "symmetry": "E (⊥ c)", "relative_intensity": 8, "raman_active": true, "kinetic_energy": "N 97%"}, {"frequency_cm-1": 688, "symmetry": "A1 (∥ c)", "relative_intensity": 4, "raman_active": true, "kinetic_energy": "N 98%", "motion": "stretches Zn–N"}]}, "ground_state": {"method": "r²SCAN", "program": "dft", "energy_above_hull_meV_per_atom": 0, "magnetic_order": "none"}, "notes_on_the_results": {"notes": ["The Born charges, as means over directions and each element's atoms, are 2.07 for Zn, 5.28 for Zr and −3.68 for N."]}, "run_times": {"this_property": ["r²SCAN DFPT Γ-point phonons, permittivity and Born charges with their ground state (4 atoms, 240 k-points, 960-point k-mesh for the field's response in a reduced basis): 3.8 min on 4 vCPUs (AMD EPYC)."]}}